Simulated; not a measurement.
{"formula": "MnNi14Zn", "space_group": "Amm2", "property": "relaxed structure and formation energy", "method": {"name": "r²SCAN", "program": "dft", "known_error": "On magnetic metals in our tests, it missed measured formation enthalpies by 0.08 eV per atom and volumes by 2% on average. Its competing phases and elements may have used any of our builds. Put on one zero, their energies agreed within 0.13 meV per atom in nine of ten, but about one magnetic run in fifty ended in another state."}, "notes": ["A learned potential took the relaxation's first steps, and DFT finished it. No distortion of lower symmetry was looked for, except any that an order of spins or orbitals brings, so the crystal may be unstable against one.", "The hull is built from a list of measured and predicted phases of these elements, in the same method. Most of those were relaxed by a learned potential and then loosely by DFT, which in a few left the potential's cell as it was.", "In our tests the cohesive energies of 22 transition metals missed by 0.4 eV per atom on average, and a compound carries its elements' errors in proportion.", "The states at the Fermi level are averaged over about 0.1 eV.", "A label such as Ni1 counts that element's sites, in the structure's order.", "The formation energy is relative to antiferromagnetic δ-Mn (lower in r²SCAN than its usual form), ferromagnetic fcc Ni and hcp Zn.", "Our list of phases has no other structure of this formula, so none was compared.", "r²SCAN can give a metal moments that are too large, or that the real one lacks, and can choose the wrong order."], "structure": {"cell": {"a": 8.121, "b": 4.981, "c": 8.571}, "sites": [["Mn", "2a", 0, 0, 0], ["Ni", "2b", 0.5, 0, 0.1664], ["Ni", "2b", 0.5, 0, 0.6657], ["Ni", "4c", 0.2503, 0, 0.3324], ["Ni", "4c", 0.2519, 0, 0.8327], ["Ni", "4d", 0, 0.2502, 0.7491], ["Ni", "4e", 0.5, 0.2505, 0.9143], ["Ni", "8f", 0.2541, 0.2494, 0.0835], ["Zn", "2a", 0, 0, 0.5014]], "relaxed_in": "r²SCAN", "before_relaxation": {"source": "a calculated one from the Alexandria database", "space_group": "Amm2", "cell": {"a": 8.189, "b": 5.036, "c": 8.668}, "sites": [["Mn", "2a", 0, 0, 0], ["Ni", "2b", 0.5, 0, 0.1655], ["Ni", "2b", 0.5, 0, 0.6651], ["Ni", "4c", 0.2513, 0, 0.3311], ["Ni", "4c", 0.2508, 0, 0.8317], ["Ni", "4d", 0, 0.2494, 0.7496], ["Ni", "4e", 0.5, 0.2497, 0.915], ["Ni", "8f", 0.2532, 0.2489, 0.083], ["Zn", "2a", 0, 0, 0.5007]]}}, "values": {"formation_energy_eV_per_atom": -0.036, "energy_above_hull_meV_per_atom": 46, "cohesive_energy_eV_per_atom": 4.4, "band_gap_eV": 0.0, "states_at_fermi_level_per_eV_per_atom": 0.99, "unenhanced_sommerfeld_coefficient_mJ_per_K2_per_mol_of_atoms": 2.33, "density_g_per_cm3": 9.02, "volume_Å3_per_atom": 10.84, "magnetic_order": "ferromagnetic", "kind_of_order_is_decided_in_this_method": true, "net_moment_μB_per_formula_unit": 13.04, "dimensions_of_bonding": 3, "is_polar": true, "nearest_neighbours_Å": {"Ni–Ni": 2.46, "Ni–Zn": 2.46, "Mn–Ni": 2.47}, "neighbours": {"Mn": "10 Ni at 2.47 to 2.51 Å and 2 Zn at 2.49 Å [anticuboctahedron]", "Ni1, Ni2 and Ni6": "12 Ni at 2.46 to 2.50 Å [anticuboctahedron]", "Ni3": "11 Ni (2 at 2.47, 3 at 2.48 and 6 at 2.49 Å) and 1 Zn at 2.50 Å [cuboctahedron]", "Ni4": "11 Ni at 2.47 to 2.50 Å and 1 Mn at 2.50 Å [cuboctahedron]", "Ni5": "2 Zn at 2.46 and 2.50 Å, 2 Mn at 2.47 and 2.49 Å and 8 Ni (4 at 2.49 and 4 at 2.50 Å) [anticuboctahedron]", "Ni7": "10 Ni at 2.46 to 2.50 Å, 1 Zn at 2.51 Å and 1 Mn at 2.51 Å [cuboctahedron]", "Zn": "10 Ni (2 at 2.46, 4 at 2.50 and 4 at 2.51 Å) and 2 Mn at 2.49 Å [anticuboctahedron]"}, "lowest_mixture_of_other_formulas": [{"formula": "Ni", "share_of_atoms": 0.625}, {"formula": "MnNi3", "space_group": "Pm-3m", "share_of_atoms": 0.25, "formation_energy_eV_per_atom": -0.203, "structure_is_from": "the Materials Project"}, {"formula": "NiZn", "space_group": "P4/mmm", "share_of_atoms": 0.125, "formation_energy_eV_per_atom": -0.254, "structure_is_from": "the Materials Project"}], "energy_above_that_mixture_meV_per_atom": 46}, "notes_on_the_results": {"notes": ["The relaxed crystal is itself among the listed phases, one from Alexandria."]}, "run_times": {"relaxation_and_ground_state": ["The learned potential PET-OMat, first guess at the structure, which DFT may not use (16 atoms): 12 s on 4 vCPUs (AMD EPYC).", "r²SCAN single point (16 atoms, 48 k-points, spin-polarised): 42 s on 4 vCPUs (Intel Xeon).", "r²SCAN single point, 10 runs (spin-polarised): from 13 s (16 atoms, 180 k-points, light settings) to 9.4 min (64 atoms, 120 k-points) on 16 vCPUs, summing to 25 min.", "r²SCAN relaxation, 5 runs (spin-polarised): from 67 s (16 atoms, 256 k-points, 5 steps) to 15 min (64 atoms, 120 k-points, 4 steps) on 16 vCPUs, summing to 26 min.", "r²SCAN single point, 2 runs (32 atoms, spin-polarised, light settings): 51 s (96 k-points) and 69 s (90 k-points) on 16 vCPUs (AMD EPYC).", "r²SCAN single point with band energies (16 atoms, 1,200 k-points, bands at 219 k-points, spin-polarised): 4.3 min on 16 vCPUs (Intel Xeon).", "Together these used 16 vCPU-hours."]}}